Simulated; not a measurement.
{"formula": "HfMo2", "space_group": "Fd-3m", "property": "relaxed structure and ground state", "method": {"name": "PBEsol", "program": "dft", "in_general": "The crystal is relaxed with density functional theory in a plane-wave PAW code, using PBEsol, a GGA functional, with spin. DFT starts from a learned potential's guess (PET-MAD or PET-OMat) where that lies near the starting structure, and from the starting structure too where the guess goes far. A few collinear magnetic orders are tried wherever a moment survives, and the relaxation keeps the starting symmetry unless such an order lowers it. All this is at 0 K, for perfectly ordered crystals, without zero-point energy, spin–orbit coupling, a Hubbard U or long-range dispersion forces."}, "structure": {"origin_choice": 2, "cell": {"a": 7.496}, "sites": [["Hf", "8a", 0.125, 0.125, 0.125], ["Mo", "16d", 0.5, 0.5, 0.5]], "relaxed_in": "PBEsol", "starting_structure": "a measured one from the Crystallography Open Database", "before_relaxation": {"space_group": "Fd-3m", "origin_choice": 2, "cell": {"a": 7.545}, "sites": [["Hf", "8a", 0.125, 0.125, 0.125], ["Mo", "16d", 0.5, 0.5, 0.5]]}}, "values": {"volume_Å3_per_atom": 17.55, "density_g_per_cm3": 11.68, "formation_energy_eV_per_atom": -0.158, "band_gap_eV": 0.0, "magnetic_order": "none"}, "measured": ["Measured at an unlisted temperature: a = 7.545 Å (Rapp, Journal of the Less-Common Metals 21, 27, 1970; COD 1522747). The relaxed volume is 1.9% smaller."], "notes_on_the_results": {"notes": ["Relaxed HfMo₂: space group Fd-3m, 6 atoms in the primitive cell, 17.55 Å³ per atom, 11.68 g/cm³", "Neighbours: Hf has 12 Mo at 3.11 Å and 4 Hf at 3.25 Å. Mo has 6 Mo at 2.65 Å and 6 Hf at 3.11 Å [icosahedron].", "Formation energy: −0.158 eV per atom, from hcp Hf (space group P6_3/mmc) and bcc Mo (space group Im-3m).", "Magnetism: no moments. No lower state came from starting with parallel spins.", "Band gap (PBEsol): none, so it is a metal. The density of states at the Fermi level, averaged over about 0.1 eV, is 0.51 per eV per atom."]}, "run_times": {"this_calculation": ["PBEsol single point, 5 runs (6 atoms): from 5 s (7×7×7 k-mesh, light settings) to 8 s (5×5×5 k-mesh, spin-polarised) on 4 vCPUs (AMD EPYC), summing to 33 s.", "PBEsol relaxation (6 atoms, 7×7×7 k-mesh, 5 steps): 9 s on 4 vCPUs (AMD EPYC).", "PBEsol single point with band energies (6 atoms, 432 k-points, bands at 83 k-points): 9 s on 4 vCPUs (Intel Xeon).", "Together these used 3.4 vCPU-minutes."]}}